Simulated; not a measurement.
{"formula": "Sr3Rh7Cu2", "space_group": "R-3m", "property": "electric field gradients and quadrupole couplings", "method": {"name": "r²SCAN", "program": "dft", "known_error": "In our tests on 74 crystals, none a known magnet or with a U, 83 quadrupole couplings lay typically 10% from the measured ones, but small ones can be far off, and in four salts with nearly degenerate d orbitals Fe's Mössbauer splittings were mostly 1.6 to 3 times too large."}, "notes": ["The gradients are for atoms at rest. Vzz is the tensor's principal value of largest size. A coupling is the size of eQVzz/h, for the isotope's tabulated quadrupole moment Q (Stone, IAEA, INDC(NDS)-0833, 2021). A site's number counts its element's sites in the structure's order.", "The gradients are those of the magnetic state, whose order, uneven filling of the orbitals or slight distortion can give a site a gradient or an asymmetry that the structure's symmetry forbids. Where it makes a site's atoms differ, the largest is given. An NQR line leaves out the hyperfine field of that order, which would split it."], "caution": "Some of these results are doubtful; see the notes after them.", "structure": {"cell": {"a": 5.363, "c": 25.723}, "sites": [["Sr", "3a", 0, 0, 0], ["Sr", "6c", 0, 0, 0.1401], ["Rh", "3b", 0, 0, 0.5], ["Rh", "18h", 0.1658, 0.8342, 0.2536], ["Cu", "6c", 0, 0, 0.3338]], "relaxed_in": "r²SCAN", "starting_structure": "a calculated one from the Alexandria database"}, "values": {"sites": {"Sr1": {"Vzz_1e21_V_per_m2": 4.25, "asymmetry": 0.0, "isotope": "87Sr", "quadrupole_coupling_size_MHz": 31.4, "highest_NQR_line_MHz": 5.23}, "Sr2": {"Vzz_1e21_V_per_m2": 0.15, "asymmetry": 0.0, "isotope": "87Sr", "quadrupole_coupling_size_MHz": 1.07, "highest_NQR_line_MHz": 0.179}, "Rh1": {"Vzz_1e21_V_per_m2": -1.2, "asymmetry": 0.0}, "Rh2": {"Vzz_1e21_V_per_m2": 2.56, "asymmetry": 0.89}, "Cu": {"Vzz_1e21_V_per_m2": -3.42, "asymmetry": 0.0, "Vzz_axis": "along c", "isotope": "63Cu", "quadrupole_coupling_size_MHz": 18.2, "highest_NQR_line_MHz": 9.1}}}, "ground_state": {"method": "r²SCAN", "program": "dft", "energy_above_hull_meV_per_atom": 9, "magnetic_order": "antiferromagnetic", "kind_of_order_is_decided_in_this_method": false}, "notes_on_the_results": {"notes": ["By Löwdin's projections, Cu's d orbitals hold 9.68 electrons, and dxy + dx²−y² − (dxz + dyz)/2 − dz² is +0.08, with z along the axis of Vzz. These counts move charge from anions to cations, so they compare only between sites with like neighbours, and to about 0.03 electron. A positive imbalance makes Vzz more positive, but uneven p orbitals, which aren't counted, often outweigh it.", "At Sr1, Sr2, Rh1 and Rh2, a coarser mesh of k-points may change the gradient by up to a quarter, or by 0.04 × 10²¹ V/m² where it is small.", "Where the asymmetry is near 1, Vzz's sign and axis say little.", "The remaining notes are on the crystal's structure and ground state.", "The magnetic order is undecided, since the lowest states are too close to rank with confidence. DFT often gives a metal weak moments that the real one lacks, so this one's may not be real.", "The ground state leaves out spin–orbit coupling, which is strong on Rh, and can change or remove the moments, and with them the order and any gap."]}, "run_times": {"this_property": ["r²SCAN single point with electric field gradients, 2 runs (12 atoms, spin-polarised): 52 s (500 k-points) and 89 s (864 k-points) on 16 vCPUs (AMD EPYC).", "r²SCAN single point (12 atoms, 500 k-points, spin-polarised): 63 s on 16 vCPUs (AMD EPYC).", "Together these used 54 vCPU-minutes."]}}